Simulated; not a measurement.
{"formula": "AgInCl4", "space_group": "P-42c", "property": "orbital make-up of the electronic states", "method": {"name": "r²SCAN+rVV10, with Löwdin's projections of the states", "program": "our DFT code", "known_error": "In our tests on 61 crystals, our DFT code and VASP agreed within 0.05 eV on a centre and 1 point on a share nine times in ten, but another choice of orbitals often changes a share by 10 to 60% of itself, and typically moves a centre by 0.1 eV, or by 0.3 for an early metal's d and 0.7 for a metal's p."}, "notes": ["Our DFT code projects the states on free atoms' orbitals, made orthogonal by Löwdin's method, and our own script averages over energy, so counts and shares are approximate.", "A shell's centre is the mean energy of the middle 80% of its filled states, over all its element's atoms, and its marks are the means around their 10% and 90% points. Its count includes its share of the bonds, so a formally empty shell has one too.", "Energies are from the valence-band top, and states are counted down to −12 eV, or −17 for In 5s, In 5p and Cl 3p. A shell may have gaps between its marks, so its centre is a mean and needn't be a level. Weight in a distant band can pull a mark far out, and the centre too.", "The shares of the highest filled and the lowest empty state are means over any states that are degenerate with them. Those within 0.3 eV can differ, since a flatter band nearby can outweigh that state.", "The rest of the states lies in shells that aren't named, such as most elements' outer s, or in no orbital, as between the atoms. At the lowest empty state it is so large that the named shells are a poor description. Most metals' empty p shells aren't projected on, so their neighbours' counts and shares take in part of that weight.", "These states are calculated without spin–orbit coupling, which would split In 5p.", "The remaining notes are on the crystal's structure and ground state.", "r²SCAN+rVV10 puts Cu's and Ag's filled d levels too high, so such a compound's gap is typically 1 to 2 eV too narrow, and can close."], "values": {"filled_shells": {"Ag 4d": {"electrons_per_atom": 9.9, "centre_eV": -1.36, "lower_mark_eV": -3.1, "upper_mark_eV": -0.2}, "In 5s": {"electrons_per_atom": 0.8, "centre_eV": -6.9, "lower_mark_eV": -14.9, "upper_mark_eV": -4.9}, "In 5p": {"electrons_per_atom": 1.3, "centre_eV": null, "lower_mark_eV": null, "upper_mark_eV": -2.1}, "Cl 3p": {"electrons_per_atom": 5.4, "centre_eV": -2.27, "lower_mark_eV": -4.0, "upper_mark_eV": -0.5}}, "shares_within_0.3_eV_of_the_valence_band_top_percent": {"Ag 4d": 52, "Cl 3p": 46, "the rest": 1}, "shares_within_0.3_eV_of_the_conduction_band_bottom_percent": {"In 5s": 39, "Cl 3p": 25, "In 5p": 1, "the rest": 35}, "shares_of_the_highest_filled_state_percent": {"Ag 4d": 49, "Cl 3p": 49, "the rest": 1}, "shares_of_the_lowest_empty_state_percent": {"In 5s": 38, "Cl 3p": 22, "the rest": 40}}, "structure": {"cell": {"a": 5.374, "c": 11.848}, "sites": [["Ag", "2e", 0, 0, 0], ["In", "2b", 0.5, 0, 0.25], ["Cl", "8n", 0.27, 0.2591, 0.6337]], "relaxed_in": "r²SCAN+rVV10", "starting_structure": "a calculated one, made by putting other elements into a structure from the Materials Project or the Crystallography Open Database and relaxing it with the learned potential PET-OMat"}, "ground_state": {"method": "r²SCAN+rVV10", "program": "our DFT code", "energy_above_hull_meV_per_atom": 97, "magnetic_order": "none"}, "notes_on_the_results": {"notes": ["Part of In 5p lies far down, among the s bands, which pull its lower mark down to −15.2 eV, and can pull its centre too, which comes out at −6.98 eV, so neither is given as a value."]}, "run_times": {"this_property": ["Our DFT code, r²SCAN+rVV10 single point with density of states (12 atoms, 75 k-points, 605-point k-mesh for the density of states): 18 s on 16 vCPUs (AMD EPYC)."]}}